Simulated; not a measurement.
{"formula": "NaCd2GaF8", "space_group": "Cmmm", "property": "relaxed structure and formation energy", "method": {"name": "r²SCAN", "program": "dft", "known_error": "On oxides and halides in our tests, it missed measured formation enthalpies by 0.07 eV per atom and volumes by 1% on average. Its competing phases and elements may have used any of our builds. Put on one zero, their energies agreed within 0.13 meV per atom in nine of ten, but about one magnetic run in fifty ended in another state."}, "notes": ["A learned potential took the relaxation's first steps, and DFT finished it. No distortion of lower symmetry was looked for, except any that an order of spins or orbitals brings, so the crystal may be unstable against one.", "The hull is built from a list of measured and predicted phases of these elements, in the same method. Most of those were relaxed by a learned potential and then loosely by DFT, which in a few left the potential's cell as it was.", "A label such as F1 counts that element's sites, in the structure's order.", "The formation energy is relative to bcc Na, hcp Cd, α-Ga and F₂ molecules.", "Our list of phases has no other structure of this formula, so none was compared.", "The gap of a halide in r²SCAN is typically 25 to 35% too narrow, by our tests."], "values": {"formation_energy_eV_per_atom": -2.705, "energy_above_hull_meV_per_atom": 32, "cohesive_energy_eV_per_atom": 3.8, "band_gap_eV": 4.56, "gap_is_direct": true, "least_direct_gap_eV": 4.56, "density_g_per_cm3": 4.71, "volume_Å3_per_atom": 13.81, "magnetic_order": "none", "dimensions_of_bonding": 3, "is_polar": false, "nearest_neighbours_Å": {"Ga–F": 1.88, "Na–F": 2.14, "Cd–F": 2.18}, "neighbours": {"Na": "6 F (2 at 2.14 and 4 at 2.39 Å)", "Cd": "6 F (2 at 2.18, 2 at 2.23 and 2 at 2.29 Å) [CdF₆ octahedron, angles 76 to 99°]", "Ga": "6 F (4 at 1.88 and 2 at 1.94 Å) [GaF₆ octahedron, angles 86 to 94°]", "F1": "1 Na at 2.14 Å and 2 Cd at 2.18 Å", "F2": "1 Ga at 1.94 Å and 2 Cd at 2.29 Å", "F3": "1 Ga at 1.88 Å, 1 Cd at 2.23 Å and 1 Na at 2.39 Å"}, "shortest_distances_of_other_pairs_Å": {"Cd–Cd": 3.37, "Na–Ga": 3.4, "Cd–Ga": 3.87, "Na–Cd": 3.88}, "lowest_mixture_of_other_formulas": [{"formula": "CdF2", "space_group": "Fm-3m", "share_of_atoms": 0.5, "formation_energy_eV_per_atom": -2.495, "structure_is_from": "the Materials Project"}, {"formula": "NaGaF4", "space_group": "Pbcn", "share_of_atoms": 0.5, "formation_energy_eV_per_atom": -2.979, "structure_is_by_analogy": true}], "energy_above_that_mixture_meV_per_atom": 32}, "structure": {"cell": {"a": 6.97, "b": 6.99, "c": 6.802}, "sites": [["Na", "2a", 0, 0, 0], ["Cd", "4l", 0, 0.5, 0.2521], ["Ga", "2d", 0, 0, 0.5], ["F", "4g", 0.3069, 0, 0], ["F", "4h", 0.2785, 0, 0.5], ["F", "8n", 0, 0.1833, 0.2971]], "relaxed_in": "r²SCAN", "before_relaxation": {"source": "a calculated one from the Alexandria database", "space_group": "Cmmm", "cell": {"a": 7.097, "b": 7.122, "c": 6.913}, "sites": [["Na", "2a", 0, 0, 0], ["Cd", "4l", 0, 0.5, 0.2513], ["Ga", "2d", 0, 0, 0.5], ["F", "4g", 0.3075, 0, 0], ["F", "4h", 0.2804, 0, 0.5], ["F", "8n", 0, 0.1825, 0.2973]]}}, "notes_on_the_results": {"notes": ["Through its 6 F, Na shares edges with 2 Ga, and corners with 8 Cd. Through its 6 F, Cd shares edges with 2 Cd, and corners with 4 Na and 4 Ga. Through its 6 F, Ga shares edges with 2 Na, and corners with 8 Cd.", "No moments survive from a start with parallel spins.", "The band gap is direct, at Γ. The valence bands are as high at a point near k = (0.38, 0, 0), to within 0.01 eV. Here k is in the reciprocal axes of the conventional cell."]}, "run_times": {"relaxation_and_ground_state": ["The learned potential PET-MAD, first guess at the structure, which DFT may not use (12 atoms): 15 s on 4 vCPUs (AMD EPYC).", "r²SCAN single point, 2 runs (12 atoms): 7 s (72 k-points, spin-polarised) and 10 s (256 k-points) on 4 vCPUs (AMD EPYC).", "r²SCAN relaxation (12 atoms, 72 k-points, 4 steps): 9 s on 4 vCPUs (AMD EPYC).", "r²SCAN single point with band energies, 2 runs (12 atoms, 72 k-points): 5 s (bands at 12 k-points) and 9 s (bands at 80 k-points) on 4 vCPUs (AMD EPYC).", "Together these used 3.7 vCPU-minutes."]}}